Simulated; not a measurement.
{"formula": "Mn3GeC", "space_group": "Cmcm", "property": "electric field gradients and quadrupole couplings", "method": {"name": "r²SCAN", "program": "dft", "known_error": "In our tests on 74 crystals, none a known magnet or with a U, 83 quadrupole couplings lay typically 10% from the measured ones, but small ones can be far off, and in four salts with nearly degenerate d orbitals Fe's Mössbauer splittings were mostly 1.6 to 3 times too large."}, "notes": ["The gradients are for atoms at rest. Vzz is the tensor's principal value of largest size. A coupling is the size of eQVzz/h, for the isotope's tabulated quadrupole moment Q (Stone, IAEA, INDC(NDS)-0833, 2021). A site's number counts its element's sites in the structure's order.", "The remaining notes are on the crystal's structure and ground state.", "r²SCAN can give a metal moments that are too large, or that the real one lacks, and can choose the wrong order."], "caution": "Some of these results are doubtful; see the notes after them.", "structure": {"cell": {"a": 2.95, "b": 10.315, "c": 7.769}, "sites": [["Mn", "4c", 0, 0.0405, 0.25], ["Mn", "8f", 0, 0.3725, 0.0372], ["Ge", "4c", 0, 0.7494, 0.25], ["C", "4a", 0, 0, 0]], "relaxed_in": "r²SCAN", "starting_structure": "a calculated one from the Open Quantum Materials Database"}, "values": {"sites": {"Mn1": {"Vzz_1e21_V_per_m2": -7.07, "asymmetry": 0.63, "Vzz_axis": "towards a neighbouring C", "isotope": "55Mn", "quadrupole_coupling_size_MHz": 56.4, "highest_NQR_line_MHz": 15.9}, "Mn2": {"Vzz_1e21_V_per_m2": 2.65, "asymmetry": 0.07, "isotope": "55Mn", "quadrupole_coupling_size_MHz": 21.1, "highest_NQR_line_MHz": 6.33}, "Ge": {"Vzz_1e21_V_per_m2": 8.97, "asymmetry": 0.66, "isotope": "73Ge", "quadrupole_coupling_size_MHz": 42.5, "highest_NQR_line_MHz": 6.83}, "C": {"Vzz_1e21_V_per_m2": -0.8, "asymmetry": 0.39}}}, "ground_state": {"method": "r²SCAN", "program": "dft", "energy_above_hull_meV_per_atom": 0, "magnetic_order": "antiferromagnetic"}, "notes_on_the_results": {"notes": ["By Löwdin's projections, Mn1's d orbitals hold 5.70 electrons, and dxy + dx²−y² − (dxz + dyz)/2 − dz² is +0.07, with z along the axis of Vzz; Mn2's d orbitals hold 5.78 electrons, and dxy + dx²−y² − (dxz + dyz)/2 − dz² is −0.06, with z along the axis of Vzz. These counts move charge from anions to cations, so they compare only between sites with like neighbours, and to about 0.03 electron. A positive imbalance makes Vzz more positive, but uneven p orbitals, which aren't counted, often outweigh it.", "At Ge and C, a coarser mesh of k-points may change the gradient by up to a quarter, or by 0.04 × 10²¹ V/m² where it is small.", "The gradients are those of the magnetic state, whose order, uneven filling of the orbitals or slight distortion can give a site a gradient or an asymmetry that the structure's symmetry forbids. Where it makes a site's atoms differ, the largest is given. Vzz runs from +1.96 to +2.65 at Mn2 and from −0.80 to +0.57 at C. An NQR line leaves out the hyperfine field of that order, which would split it.", "The remaining notes are on the crystal's structure and ground state.", "In its magnetic order, a distortion shifts atoms by up to 0.03 Å, which is averaged out in the structure that is given."]}, "run_times": {"this_property": ["r²SCAN single point with electric field gradients, 2 runs (20 atoms, spin-polarised): 74 s (768 k-points) and 89 s (432 k-points) on 16 vCPUs.", "r²SCAN single point (20 atoms, 432 k-points, spin-polarised): 2.6 min on 16 vCPUs (Intel Xeon).", "Together these used 85 vCPU-minutes."]}}